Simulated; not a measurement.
{"title": "Infrared bands before and after a step. β-hydride elimination, on α-cristobalite SiO₂(101) with 4.9 single silanols per nm²: first Hf(OMe)₄ monomer binds at O–H and loses OMe as MeOH; and in this step the grafted group's OMe gives a hydrogen to the central atom and leaves", "sort": "β-hydride elimination", "process": "Steps of this sort occur in a precursor's thermal decomposition, as in chemical vapour deposition. These molecules and this surface are one of many combinations that were calculated for comparison, and need not be a working process.", "equation": "O–Hf(OMe)₃* → O–HfH(OMe)₂* + H₂C=O", "notation": "A star marks what is bound to the surface. The atoms before a grafted atom count the surface's hydrogens that its ligands have taken, and it may be bonded to more. OMe is methoxo.", "surface": "α-cristobalite SiO₂(101) with 4.9 single silanols per nm², carrying the product of O–H* + Hf(OMe)₄ → O–Hf(OMe)₃* + MeOH. Its Hf atom is bonded to one O and one OH of the face's own", "molecules": ["Hf(OMe)₄, tetramethoxohafnium"], "series": [{"series": "on α-cristobalite SiO₂(101) with 4.9 single silanols per nm²: first M(OMe)₄ binds at O–H and loses OMe as MeOH; and in this step the grafted group's OMe gives a hydrogen to the central atom and leaves", "what_changes": "the central atom M", "here": "Hf"}, {"series": "on α-cristobalite SiO₂(101) with 4.9 single silanols per nm²: first HfL₄ binds at O–H and loses L as HL; and in this step the grafted group's L gives a hydrogen to the central atom and leaves", "what_changes": "the ligand L", "here": "OMe"}], "method": {"structures": "The slab was cut from the bulk crystal, with two sheets of tetrahedra. Its lowest layers are held at the bulk's places, and their cut bonds are capped with H. Its top was annealed with the learned potential PET-MAD-S 1.6, and r²SCAN+rVV10 then chose among several forms. The cell has r²SCAN+rVV10's own lattice constants. A learned potential (or in a few steps a rule) proposed the step's product, and r²SCAN+rVV10 in our DFT code relaxed it and the surface before the step. Lower forms may exist. The periodic cell is 12.86 by 12.86 Å at 99°, with about 10 Å of vacuum along z. For this record each method relaxed all but the 40 held atoms again, in that same cell, by our quasi-Newton optimiser on VASP's forces, to 0.015 eV/Å unless a doubt says otherwise.", "dft": "Plane-wave PAW DFT in VASP 6.6.1, with a cutoff of 520 eV, the Γ point alone, Gaussian smearing of 0.01 eV, a dipole correction, and no spin unless a note says so. A value is r²SCAN+rVV10's unless it names another method.", "vibrations": "Each method's force constants are from central differences of its forces, at ±0.03 Å, or ±0.015 Å for an H on C, N, O, F or another H. Only the atoms whose positions are listed move: the added and the reacting groups, some other groups whose bond to H the step stretches, shortens or turns, and some of the atoms that hold them. The others are held in place, and atoms that a translation of the slab relates share their constants.", "bands": "A band gathers nearby modes with one assignment, and gives their summed intensity and their mean wavenumber, weighted by the intensities of r²SCAN+rVV10's modes. Another method's modes, and those with every moving H replaced by D, are matched by overlap, and left out where that is poor. Modes under 300 cm⁻¹ aren't given, nor the slab's own, nor most that are dark because like groups move out of phase. A band's coupling is the kinetic energy that the held neighbours would have as free masses, as a share of its own. It's stated from 4%, where the band is less sure, and the band is left out from 8%, or from 30% for a ligand's own motion. Some that are given still lie among the slab's own phonons, and would mix with them.", "assignments": "Our code makes the assignments, by each bond's share of the potential energy and the bends' kinetic energies. Shares are rough for bends, and for bonds in a ring or a bridge, so a name with a share under half is unsure too. “On” lists a group's bonded neighbours, and a dash says nothing of a bond's order. Symmetric and antisymmetric compare a bridge's bonds to like atoms, and otherwise the like bonds of the atom that is named first. A skeletal bend changes the directions of the named atom's bonds to heavy atoms. Its share is scaled down above 1100 cm⁻¹, where such motion is mostly recoil. A group is called hydrogen-bonded if its H points towards a C, N, O or F within 2.2 Å, and weakly so within 2.6 Å. Those limits are 2.3 and 2.9 Å for a heavier chalcogen or halogen, and 1.8 and 2.05 Å for a hydride. A force constant is the Cartesian one between the bond's two atoms, along the bond, and not a valence one.", "intensities": "An intensity is the usual double-harmonic one, per mole of cells, for only the named directions of the field. The normal one is from the slope of the whole cell's dipole, so it includes the slab's screening, and is that for a field in the vacuum. That slope is found from the forces in fields of ±0.1 V/Å in PBEsol, and otherwise from the displacements. The in-plane one sums both directions, from PBEsol's Born charges by perturbation theory, with no dipole correction. These are rough on so few k-points, and what their sum misses zero by is taken off the slab's own heavy atoms. ", "anharmonicity": "“With anharmonicity” is an estimate for stretches of H, which takes each bond as a Morse oscillator whose exponent is from DFT's forces at ±0.06 Å, with one exponent for all of a carbon's H. It's rough for hydrogen-bonded groups."}, "known_errors": ["Against 27 measured bands of groups on oxides and nitrides, mostly as powders or films, r²SCAN+rVV10's wavenumbers (with anharmonicity for stretches of H, and otherwise harmonic) are a median 1.5% off, or 27 cm⁻¹, with 11 too high. 25 are within 6%, and the worst is 9% off. Of 24 differences of 20 cm⁻¹ or more between like bands, 19 have the right sign, and their median error is 60%. 2 more measured bands couldn't be matched with a calculated one. 1 hadn't finished, and couldn't turn the verdict. That missed our marks, which were a median of 2.5%, nine in ten within 6%, four signs in five, and differences to 50%.", "Intensities weren't checked on surfaces. In 21 measured bands of 8 small gases, r²SCAN+rVV10's are a median 18% off, and lie between 0.7 and 1.6 times the measured ones, which are themselves unsure by 10 to 20%.", "On 10 structures, letting one more shell of atoms move moved the bands above 1200 cm⁻¹ by a median of under 0.1% (at most 0.9%), and moved or split the lower ones by a median 0.7% (at most 7.4%). The former's intensities of over 10 km/mol changed by a median of under 1% (at most 87%).", "On 10 structures, a cutoff of 800 eV with finer grids (or on a metal a finer k-mesh and semicore shells) moved the bands above 1200 cm⁻¹ by a median 0.4% (at most 0.9%), and moved or split the lower ones by a median 0.2% (at most 2.1%). The former's intensities of over 10 km/mol changed by a median 3% (at most 25%).", "Wavenumbers are unscaled, and are for this one structure at rest, with its periodic images moving in phase. Overtones, Fermi resonances, line widths, temperature, other conformers and sites, and coupling to groups that are held are all left out."], "before_the_step": {"moving_atoms": "HfSi₃C₃H₁₁O₆", "modes_given": "37 of 72", "bands": [{"assignment": "O–H stretch of OH on Hf and Si", "at": "O105", "modes": 1, "harmonic_per_cm": {"r²SCAN+rVV10": 3684, "rev-vdW-DF2": 3567, "PBEsol": 3490}, "with_anharmonicity_per_cm": 3491, "harmonic_with_D_per_cm": 2681, "bond_Å": {"r²SCAN+rVV10": 0.969, "rev-vdW-DF2": 0.98, "PBEsol": 0.985}, "force_constant_eV_per_Å2": 46.0}, {"assignment": "O–H stretch of hydrogen-bonded OH on Si", "at": "O97", "modes": 1, "harmonic_per_cm": {"r²SCAN+rVV10": 3384, "rev-vdW-DF2": 3260, "PBEsol": 3215}, "with_anharmonicity_per_cm": 3121, "harmonic_with_D_per_cm": 2473, "bond_Å": {"r²SCAN+rVV10": 0.981, "rev-vdW-DF2": 0.992, "PBEsol": 0.996}, "force_constant_eV_per_Å2": 40.6, "hydrogen_bond": "1.81 Å from H to O"}, {"assignment": "antisymmetric C–H stretch of CH₃ on O", "at": "C113 C118 C123", "modes": 6, "harmonic_per_cm": {"r²SCAN+rVV10": 3063, "rev-vdW-DF2": 2975, "PBEsol": 2988}, "range_per_cm": [3053, 3075], "with_anharmonicity_per_cm": 2931, "harmonic_with_D_per_cm": 2272, "normal_intensity_km_per_mol": {"r²SCAN+rVV10": 41, "rev-vdW-DF2": 39, "PBEsol": 23}, "in_plane_intensity_km_per_mol": {"PBEsol": 97}, "bond_Å": {"r²SCAN+rVV10": 1.095, "rev-vdW-DF2": 1.104, "PBEsol": 1.106}, "force_constant_eV_per_Å2": 29.2}, {"assignment": "symmetric C–H stretch of CH₃ on O", "at": "C113 C118 C123", "modes": 3, "harmonic_per_cm": {"r²SCAN+rVV10": 2987, "rev-vdW-DF2": 2906, "PBEsol": 2913}, "range_per_cm": [2985, 2991], "with_anharmonicity_per_cm": 2855, "harmonic_with_D_per_cm": 2138, "normal_intensity_km_per_mol": {"r²SCAN+rVV10": 88, "rev-vdW-DF2": 81, "PBEsol": 100}, "in_plane_intensity_km_per_mol": {"PBEsol": 130}, "bond_Å": {"r²SCAN+rVV10": 1.095, "rev-vdW-DF2": 1.104, "PBEsol": 1.106}, "force_constant_eV_per_Å2": 29.1}, {"assignment": "antisymmetric deformation of CH₃ on O", "at": "C113 C118 C123", "modes": 6, "harmonic_per_cm": {"r²SCAN+rVV10": 1487, "rev-vdW-DF2": 1442, "PBEsol": 1423}, "range_per_cm": [1485, 1490], "harmonic_with_D_per_cm": 1072, "normal_intensity_km_per_mol": {"r²SCAN+rVV10": 9.4, "rev-vdW-DF2": 8.4, "PBEsol": 6.4}, "in_plane_intensity_km_per_mol": {"PBEsol": 20}}, {"assignment": "umbrella of CH₃ on O", "at": "C113 C118 C123", "modes": 3, "harmonic_per_cm": {"r²SCAN+rVV10": 1469, "rev-vdW-DF2": 1427, "PBEsol": 1407}, "range_per_cm": [1466, 1473], "harmonic_with_D_per_cm": 1097, "normal_intensity_km_per_mol": {"r²SCAN+rVV10": 0.5, "rev-vdW-DF2": 1.0, "PBEsol": 0.3}, "in_plane_intensity_km_per_mol": {"PBEsol": 4.0}}, {"assignment": "O–C stretch of CH₃ on O", "at": "C118", "share_percent": 76, "mixed_with": "Hf–O stretch of O on C and Hf (20%)", "modes": 1, "harmonic_per_cm": {"r²SCAN+rVV10": 1207, "rev-vdW-DF2": 1174, "PBEsol": 1210}, "harmonic_with_D_per_cm": 1204, "normal_intensity_km_per_mol": {"r²SCAN+rVV10": 160, "rev-vdW-DF2": 150, "PBEsol": 170}, "in_plane_intensity_km_per_mol": {"PBEsol": 160}, "bond_Å": {"r²SCAN+rVV10": 1.398, "rev-vdW-DF2": 1.405, "PBEsol": 1.395}, "force_constant_eV_per_Å2": 23.3}, {"assignment": "rock of CH₃ on O", "at": "C113 C118 C123", "modes": 6, "harmonic_per_cm": {"r²SCAN+rVV10": 1180, "rev-vdW-DF2": 1142, "PBEsol": 1133}, "range_per_cm": [1172, 1185], "by_field_per_cm": {"normal": 1184, "in_plane": 1179}, "harmonic_with_D_per_cm": 913}, {"assignment": "O–C stretch of CH₃ on O", "at": "C113", "modes": 1, "harmonic_per_cm": {"r²SCAN+rVV10": 1108, "rev-vdW-DF2": 1075, "PBEsol": 1104}, "bond_Å": {"r²SCAN+rVV10": 1.415, "rev-vdW-DF2": 1.422, "PBEsol": 1.413}, "force_constant_eV_per_Å2": 21.3}, {"assignment": "O–C stretch of CH₃ on O", "at": "C123", "modes": 1, "harmonic_per_cm": {"r²SCAN+rVV10": 1066, "rev-vdW-DF2": 1035, "PBEsol": 1067}, "harmonic_with_D_per_cm": 1047, "normal_intensity_km_per_mol": {"r²SCAN+rVV10": 0.6, "rev-vdW-DF2": 0.0, "PBEsol": 7.2}, "bond_Å": {"r²SCAN+rVV10": 1.424, "rev-vdW-DF2": 1.431, "PBEsol": 1.422}, "force_constant_eV_per_Å2": 20.4}, {"assignment": "Si–O stretch of O on Hf and Si", "at": "O98", "share_percent": 52, "mixed_with": "Hf–O stretch of O on Hf and Si (16%)", "modes": 1, "harmonic_per_cm": {"r²SCAN+rVV10": 1042, "rev-vdW-DF2": 1009, "PBEsol": 1024}, "harmonic_with_D_per_cm": 1036, "bond_Å": {"r²SCAN+rVV10": 1.603, "rev-vdW-DF2": 1.616, "PBEsol": 1.614}, "force_constant_eV_per_Å2": 27.4}, {"assignment": "Si–O stretch of OH on Si", "at": "O97", "share_percent": 37, "mixed_with": "bend of OH on Si (22%); motion of the slab's own bonds (18%)", "modes": 1, "harmonic_per_cm": {"r²SCAN+rVV10": 999, "rev-vdW-DF2": 975, "PBEsol": 989}, "normal_intensity_km_per_mol": {"r²SCAN+rVV10": 1.0, "rev-vdW-DF2": 0.0, "PBEsol": 3.2}, "bond_Å": {"r²SCAN+rVV10": 1.616, "rev-vdW-DF2": 1.631, "PBEsol": 1.622}, "force_constant_eV_per_Å2": 27.7}, {"assignment": "bend of OH on Hf and Si", "at": "O105", "share_percent": 51, "mixed_with": "Si–O stretch of OH on Si (26%)", "modes": 1, "harmonic_per_cm": {"r²SCAN+rVV10": 969, "rev-vdW-DF2": 940, "PBEsol": 923}}, {"assignment": "bend of OH on Si", "at": "O97", "share_percent": 49, "mixed_with": "Si–O stretch of OH on Si (30%)", "modes": 1, "harmonic_per_cm": {"r²SCAN+rVV10": 900, "rev-vdW-DF2": 882, "PBEsol": 883}}, {"assignment": "Si–O stretch of OH on Hf and Si", "at": "O105", "modes": 1, "harmonic_per_cm": {"r²SCAN+rVV10": 853, "rev-vdW-DF2": 821, "PBEsol": 836}, "harmonic_with_D_per_cm": 858, "bond_Å": {"r²SCAN+rVV10": 1.665, "rev-vdW-DF2": 1.679, "PBEsol": 1.673}, "force_constant_eV_per_Å2": 20.3}, {"assignment": "torsion of OH on Si", "at": "O97", "modes": 1, "harmonic_per_cm": {"r²SCAN+rVV10": 776, "rev-vdW-DF2": 761, "PBEsol": 766}, "harmonic_with_D_per_cm": 554}, {"assignment": "Hf–O stretch of O on C and Hf", "at": "O114 O119 O124", "share_percent": 78, "mixed_with": "O–C stretch of CH₃ on O (15%)", "coupling_percent": 17, "modes": 2, "harmonic_per_cm": {"r²SCAN+rVV10": 489, "rev-vdW-DF2": 477, "PBEsol": 487}, "range_per_cm": [482, 503], "by_field_per_cm": {"normal": 496, "in_plane": 485}, "harmonic_with_D_per_cm": 467, "bond_Å": {"r²SCAN+rVV10": 1.953, "rev-vdW-DF2": 1.963, "PBEsol": 1.958}, "force_constant_eV_per_Å2": 20.1}], "strongest_left_out_for_their_coupling": ["antisymmetric Hf–O stretch of O on C and Hf", "bend of OH on Hf and Si", "skeletal bend at Hf on five O", "Hf–O stretch of OH on Hf and Si", "Hf–O stretch of O on Hf and Si"], "agreement": "rev-vdW-DF2's wavenumbers lie a mean 2.9% below r²SCAN+rVV10's, and it agrees on the order of 30 of 30 pairs of bands 20 to 200 cm⁻¹ apart. PBEsol's wavenumbers lie a mean 2.4% below r²SCAN+rVV10's, and it agrees on the order of 30 of 30 pairs of bands 20 to 200 cm⁻¹ apart.", "positions_Å": "Si73 4.93 7.44 11.15; Si74 1.25 10.60 11.10; Si81 5.08 12.32 11.45; O97 5.15 8.03 12.64; O98 1.51 11.20 12.56; H101 4.55 8.66 13.09; H102 5.26 10.85 13.19; O105 4.75 11.63 12.93; Hf112 2.72 11.42 14.08; C113 4.02 14.36 14.28; O114 3.00 13.38 14.21; H115 5.00 13.91 14.42; H116 4.04 14.95 13.36; H117 3.82 15.04 15.12; C118 0.72 11.27 16.68; O119 1.60 11.17 15.60; H120 1.02 10.60 17.48; H121 -0.30 11.01 16.36; H122 0.71 12.30 17.06; C123 3.67 8.73 15.33; O124 3.82 9.74 14.34; H125 3.00 9.07 16.14; H126 3.24 7.82 14.89; H127 4.64 8.48 15.76"}, "after_the_step": {"moving_atoms": "HfSi₃C₂H₉O₅", "modes_given": "30 of 60", "bands": [{"assignment": "O–H stretch of OH on Hf and Si", "at": "O105", "modes": 1, "harmonic_per_cm": {"r²SCAN+rVV10": 3694, "rev-vdW-DF2": 3574, "PBEsol": 3560}, "with_anharmonicity_per_cm": 3503, "harmonic_with_D_per_cm": 2689, "bond_Å": {"r²SCAN+rVV10": 0.969, "rev-vdW-DF2": 0.98, "PBEsol": 0.982}, "force_constant_eV_per_Å2": 46.3}, {"assignment": "O–H stretch of hydrogen-bonded OH on Si", "at": "O97", "modes": 1, "harmonic_per_cm": {"r²SCAN+rVV10": 3264, "rev-vdW-DF2": 3122, "PBEsol": 3029}, "with_anharmonicity_per_cm": 2977, "harmonic_with_D_per_cm": 2387, "bond_Å": {"r²SCAN+rVV10": 0.986, "rev-vdW-DF2": 1.0, "PBEsol": 1.006}, "force_constant_eV_per_Å2": 37.9, "hydrogen_bond": "1.73 Å from H to O"}, {"assignment": "antisymmetric C–H stretch of CH₃ on O", "at": "C113 C123", "modes": 4, "harmonic_per_cm": {"r²SCAN+rVV10": 3076, "rev-vdW-DF2": 2989, "PBEsol": 3005}, "range_per_cm": [3067, 3099], "with_anharmonicity_per_cm": 2945, "harmonic_with_D_per_cm": 2282, "normal_intensity_km_per_mol": {"r²SCAN+rVV10": 33, "rev-vdW-DF2": 30, "PBEsol": 28}, "in_plane_intensity_km_per_mol": {"PBEsol": 120}, "bond_Å": {"r²SCAN+rVV10": 1.094, "rev-vdW-DF2": 1.103, "PBEsol": 1.105}, "force_constant_eV_per_Å2": 29.6}, {"assignment": "symmetric C–H stretch of CH₃ on O", "at": "C113 C123", "modes": 2, "harmonic_per_cm": {"r²SCAN+rVV10": 2994, "rev-vdW-DF2": 2914, "PBEsol": 2924}, "with_anharmonicity_per_cm": 2862, "harmonic_with_D_per_cm": 2143, "normal_intensity_km_per_mol": {"r²SCAN+rVV10": 17, "rev-vdW-DF2": 18, "PBEsol": 57}, "in_plane_intensity_km_per_mol": {"PBEsol": 64}, "bond_Å": {"r²SCAN+rVV10": 1.094, "rev-vdW-DF2": 1.103, "PBEsol": 1.105}, "force_constant_eV_per_Å2": 29.4}, {"assignment": "Hf–H stretch of HfH on four O", "at": "Hf112", "modes": 1, "harmonic_per_cm": {"r²SCAN+rVV10": 1726, "rev-vdW-DF2": 1682, "PBEsol": 1681}, "with_anharmonicity_per_cm": 1675, "harmonic_with_D_per_cm": 1227, "normal_intensity_km_per_mol": {"r²SCAN+rVV10": 190, "rev-vdW-DF2": 160, "PBEsol": 160}, "in_plane_intensity_km_per_mol": {"PBEsol": 73}, "bond_Å": {"r²SCAN+rVV10": 1.838, "rev-vdW-DF2": 1.848, "PBEsol": 1.843}, "force_constant_eV_per_Å2": 11.1}, {"assignment": "antisymmetric deformation of CH₃ on O", "at": "C113 C123", "modes": 4, "harmonic_per_cm": {"r²SCAN+rVV10": 1487, "rev-vdW-DF2": 1442, "PBEsol": 1424}, "range_per_cm": [1483, 1494], "harmonic_with_D_per_cm": 1072, "normal_intensity_km_per_mol": {"r²SCAN+rVV10": 10, "rev-vdW-DF2": 9.5, "PBEsol": 5.5}, "in_plane_intensity_km_per_mol": {"PBEsol": 18}}, {"assignment": "umbrella of CH₃ on O", "at": "C113 C123", "modes": 2, "harmonic_per_cm": {"r²SCAN+rVV10": 1467, "rev-vdW-DF2": 1424, "PBEsol": 1403}, "harmonic_with_D_per_cm": 1092, "normal_intensity_km_per_mol": {"r²SCAN+rVV10": 0.6, "rev-vdW-DF2": 0.5, "PBEsol": 3.2}, "in_plane_intensity_km_per_mol": {"PBEsol": 3.1}}, {"assignment": "rock of CH₃ on O", "at": "C113 C123", "modes": 4, "harmonic_per_cm": {"r²SCAN+rVV10": 1178, "rev-vdW-DF2": 1139, "PBEsol": 1131}, "range_per_cm": [1172, 1183], "harmonic_with_D_per_cm": 910, "normal_intensity_km_per_mol": {"r²SCAN+rVV10": 1.1, "rev-vdW-DF2": 1.1, "PBEsol": 5.4}}, {"assignment": "O–C stretch of CH₃ on O", "at": "C113", "share_percent": 80, "modes": 1, "harmonic_per_cm": {"r²SCAN+rVV10": 1116, "rev-vdW-DF2": 1081, "PBEsol": 1111}, "harmonic_with_D_per_cm": 1127, "normal_intensity_km_per_mol": {"r²SCAN+rVV10": 1.6, "rev-vdW-DF2": 0.1, "PBEsol": 9.0}, "bond_Å": {"r²SCAN+rVV10": 1.417, "rev-vdW-DF2": 1.425, "PBEsol": 1.416}, "force_constant_eV_per_Å2": 20.8}, {"assignment": "O–C stretch of CH₃ on O", "at": "C123", "share_percent": 80, "modes": 1, "harmonic_per_cm": {"r²SCAN+rVV10": 1054, "rev-vdW-DF2": 1022, "PBEsol": 1063}, "harmonic_with_D_per_cm": 1038, "bond_Å": {"r²SCAN+rVV10": 1.429, "rev-vdW-DF2": 1.437, "PBEsol": 1.425}, "force_constant_eV_per_Å2": 19.6}, {"assignment": "bend of OH on Si", "at": "O97", "share_percent": 23, "mixed_with": "Si–O stretch of O on Hf and Si (19%)", "modes": 1, "harmonic_per_cm": {"r²SCAN+rVV10": 1028, "rev-vdW-DF2": 1006, "PBEsol": 1023}}, {"assignment": "Si–O stretch of O on Hf and Si", "at": "O98", "share_percent": 46, "mixed_with": "Si–O stretch of OH on Si (17%)", "modes": 1, "harmonic_per_cm": {"r²SCAN+rVV10": 1012, "rev-vdW-DF2": 979, "PBEsol": 997}, "harmonic_with_D_per_cm": 1014, "bond_Å": {"r²SCAN+rVV10": 1.612, "rev-vdW-DF2": 1.625, "PBEsol": 1.621}, "force_constant_eV_per_Å2": 26.1}, {"assignment": "bend of OH on Hf and Si", "at": "O105", "share_percent": 52, "mixed_with": "Si–O stretch of OH on Si (21%)", "modes": 1, "harmonic_per_cm": {"r²SCAN+rVV10": 986, "rev-vdW-DF2": 960, "PBEsol": 941}}, {"assignment": "Si–O stretch of OH on Si", "at": "O97", "share_percent": 45, "mixed_with": "bend of OH on Si (33%)", "modes": 1, "harmonic_per_cm": {"r²SCAN+rVV10": 927, "rev-vdW-DF2": 904, "PBEsol": 917}, "bond_Å": {"r²SCAN+rVV10": 1.614, "rev-vdW-DF2": 1.627, "PBEsol": 1.617}, "force_constant_eV_per_Å2": 28.1}, {"assignment": "torsion of OH on Si", "at": "O97", "share_percent": 65, "mixed_with": "Si–O stretch of OH on Hf and Si (15%)", "modes": 1, "harmonic_per_cm": {"r²SCAN+rVV10": 850, "rev-vdW-DF2": 842, "PBEsol": 860}, "harmonic_with_D_per_cm": 603, "normal_intensity_km_per_mol": {"r²SCAN+rVV10": 0.9, "rev-vdW-DF2": 1.3, "PBEsol": 1.7}}, {"assignment": "Si–O stretch of OH on Hf and Si", "at": "O105", "modes": 1, "harmonic_per_cm": {"r²SCAN+rVV10": 829, "rev-vdW-DF2": 797, "PBEsol": 805}, "harmonic_with_D_per_cm": 842, "bond_Å": {"r²SCAN+rVV10": 1.673, "rev-vdW-DF2": 1.687, "PBEsol": 1.685}, "force_constant_eV_per_Å2": 19.4}, {"assignment": "bend of HfH on four O", "at": "Hf112", "modes": 1, "harmonic_per_cm": {"r²SCAN+rVV10": 645, "rev-vdW-DF2": 622, "PBEsol": 650}, "harmonic_with_D_per_cm": 454, "normal_intensity_km_per_mol": {"r²SCAN+rVV10": 0.2, "rev-vdW-DF2": 0.0, "PBEsol": 0.0}}, {"assignment": "symmetric Hf–O stretch of O on C and Hf", "at": "O114 O124", "share_percent": 72, "coupling_percent": 28, "modes": 1, "harmonic_per_cm": {"r²SCAN+rVV10": 494, "rev-vdW-DF2": 480, "PBEsol": 486}, "bond_Å": {"r²SCAN+rVV10": 1.972, "rev-vdW-DF2": 1.984, "PBEsol": 1.977}, "force_constant_eV_per_Å2": 17.0}, {"assignment": "antisymmetric Hf–O stretch of O on C and Hf", "at": "O124", "share_percent": 61, "coupling_percent": 27, "modes": 1, "harmonic_per_cm": {"r²SCAN+rVV10": 470, "rev-vdW-DF2": 450, "PBEsol": 454}, "harmonic_with_D_per_cm": 463, "normal_intensity_km_per_mol": {"r²SCAN+rVV10": 1.0, "rev-vdW-DF2": 2.8, "PBEsol": 0.3}, "bond_Å": {"r²SCAN+rVV10": 2.001, "rev-vdW-DF2": 2.012, "PBEsol": 2.008}, "force_constant_eV_per_Å2": 14.4}], "strongest_left_out_for_their_coupling": ["bend of OH on Hf and Si", "bend of HfH on four O", "Hf–O stretch of O on Hf and Si", "Hf–O stretch of OH on Hf and Si", "skeletal bend at HfH on four O"], "agreement": "rev-vdW-DF2's wavenumbers lie a mean 3.0% below r²SCAN+rVV10's, and it agrees on the order of 35 of 35 pairs of bands 20 to 200 cm⁻¹ apart. PBEsol's wavenumbers lie a mean 2.3% below r²SCAN+rVV10's, and it agrees on the order of 35 of 35 pairs of bands 20 to 200 cm⁻¹ apart.", "positions_Å": "Si73 4.94 7.45 11.13; Si74 1.21 10.58 11.10; Si81 5.10 12.30 11.45; O97 5.17 8.08 12.60; O98 1.40 11.19 12.58; H101 4.53 8.66 13.07; H102 5.37 10.81 13.16; O105 4.84 11.60 12.95; Hf112 2.76 11.41 13.95; C113 3.96 14.37 14.34; O114 3.02 13.34 14.13; H115 4.95 13.96 14.59; H116 4.07 14.98 13.43; H117 3.63 15.02 15.15; H122 1.89 11.20 15.56; C123 3.38 8.57 15.10; O124 3.69 9.65 14.21; H125 4.31 8.14 15.49; H126 2.76 8.91 15.93; H127 2.84 7.78 14.56"}, "difference_spectrum": {"about": "r²SCAN+rVV10's harmonic spectrum of the moving groups alone, after the step less before, for a field along the normal, with Gaussian lines 20 cm⁻¹ wide at half height. These are its largest peaks above 1140 cm⁻¹ that come from the bands given, each as the km/mol of one line of the same height. A band that only shifts makes a loss beside a gain, though one of the two can be too low or too weak to be listed. Gases aren't included. Nor are any groups that were held, whose intensities can change by as much or more, as an adsorbate screens or turns them.", "peaks": [{"per_cm": 3701, "mostly": "O–H stretch of OH on Hf and Si"}, {"per_cm": 3682, "mostly": "O–H stretch of OH on Hf and Si"}, {"per_cm": 3384, "mostly": "O–H stretch of hydrogen-bonded OH on Si"}, {"per_cm": 3264, "mostly": "O–H stretch of hydrogen-bonded OH on Si"}, {"per_cm": 3098, "mostly": "antisymmetric C–H stretch of CH₃ on O"}, {"per_cm": 3060, "loss": 17, "mostly": "antisymmetric C–H stretch of CH₃ on O"}, {"per_cm": 2987, "loss": 72, "mostly": "symmetric C–H stretch of CH₃ on O"}, {"per_cm": 1726, "mostly": "Hf–H stretch of HfH on four O"}, {"per_cm": 1207, "mostly": "O–C stretch of CH₃ on O"}], "held_groups": "By PBEsol's forces in fields of ±0.1 V/Å, and with each bond as a local mode, the held bonds' stretches' summed normal intensity goes from 292 to 252 km/mol for 5 O–H."}, "notes": ["In PBEsol's structure after the step, bonds point up to 27° away from their directions in r²SCAN+rVV10's (most of all C113–H117), so the two methods' values are for different conformers."], "run_times": ["r²SCAN+rVV10 relaxation in VASP, after a rough warm-up in PBEsol, 2 runs (123 to 127 atoms): 1,227 to 1,839 s each on 32 vCPUs (AMD EPYC, Intel Xeon).", "r²SCAN+rVV10 force constants and dipole derivatives by finite differences in VASP, after a rough warm-up in PBEsol, 18 runs (123 to 127 atoms): 1,590 to 8,901 s each on 32 vCPUs (AMD EPYC, Intel Xeon).", "rev-vdW-DF2 relaxation in VASP, after a rough warm-up in PBEsol, 2 runs (123 to 127 atoms): 1,858 to 2,360 s each on 16 vCPUs (AMD EPYC).", "rev-vdW-DF2 force constants and dipole derivatives by finite differences in VASP, after a rough warm-up in PBEsol, 12 runs (123 to 127 atoms): 1,445 to 8,492 s each on 16 vCPUs (AMD EPYC).", "PBEsol relaxation in VASP, after a rough warm-up in PBEsol, 2 runs (123 to 127 atoms): 1,721 to 2,156 s each on 16 vCPUs (AMD EPYC).", "PBEsol force constants and dipole derivatives by finite differences in VASP, after a rough warm-up in PBEsol, 12 runs (123 to 127 atoms): 692 to 4,574 s each on 16 vCPUs (AMD EPYC, Intel Xeon).", "PBEsol Born charges by perturbation theory in VASP, after a rough warm-up in PBEsol, 2 runs (123 to 127 atoms): 7,045 to 11,908 s each on 16 vCPUs (AMD EPYC, Intel Xeon).", "PBEsol forces in two fields along the normal in VASP, after a rough warm-up in PBEsol, 2 runs (123 to 127 atoms): 372 to 414 s each on 16 vCPUs (AMD EPYC, Intel Xeon)."]}